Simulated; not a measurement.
{"formula": "Ni2CoGe", "space_group": "I4/mmm", "property": "orbital make-up of the electronic states", "method": {"name": "r²SCAN, with Löwdin's projections of the states", "program": "our DFT code", "known_error": "In our tests on 61 crystals, our DFT code and VASP agreed within 0.05 eV on a centre and 1 point on a share nine times in ten, but another choice of orbitals often changes a share by 10 to 60% of itself, and typically moves a centre by 0.1 eV, or by 0.3 for an early metal's d and 0.7 for a metal's p."}, "notes": ["Our DFT code projects the states on free atoms' orbitals, made orthogonal by Löwdin's method, and our own script averages over energy, so counts and shares are approximate.", "A shell's centre is the mean energy of the middle 80% of its filled states, over all its element's atoms, and its marks are the means around their 10% and 90% points. Its count includes its share of the bonds, so a formally empty shell has one too.", "Energies are from the Fermi level, and states are counted down to −12 eV, or −17 for Ge 4s and Ge 4p. A shell may have gaps between its marks, so its centre is a mean and needn't be a level. Weight in a distant band can pull a mark far out, and the centre too.", "Densities of states are of both spins, and are converged to about 5%, except beside narrow peaks and in dips. Those at the Fermi level are averaged over about 0.1 eV, so beside a steep edge they take in its tail.", "The rest of the states lies in shells that aren't named, such as most elements' outer s, or in no orbital, as between the atoms. Most metals' empty p shells aren't projected on, so their neighbours' counts and shares take in part of that weight.", "The remaining notes are on the crystal's structure and ground state.", "r²SCAN puts the magnetic metals Cr, Fe and Co too low in energy beside many of their compounds, so one that has been made can seem unstable, most of all where that element is among its competing phases.", "r²SCAN can give a metal moments that are too large, or that the real one lacks, and can choose the wrong order."], "caution": "The crystal's structure or ground state is in some doubt; see the notes after the results.", "values": {"filled_shells": {"Ni 3d": {"electrons_per_atom": 8.9, "centre_eV": -2.19, "lower_mark_eV": -4.2, "upper_mark_eV": -0.8}, "Co 3d": {"electrons_per_atom": 7.8, "centre_eV": -2.75, "lower_mark_eV": -4.8, "upper_mark_eV": -0.8}, "Ge 4s": {"electrons_per_atom": 1.5, "centre_eV": -10.0, "lower_mark_eV": -11.9, "upper_mark_eV": -3.8}, "Ge 4p": {"electrons_per_atom": 3.2, "centre_eV": -4.96, "lower_mark_eV": -7.4, "upper_mark_eV": -1.8}}, "states_at_the_fermi_level_per_eV_per_atom": 0.72, "mean_states_per_eV_per_atom_in_ranges_from_the_fermi_level": {"−1.5 to 0 eV": 1.4, "−0.3 to 0 eV": 0.82, "0 to 0.3 eV": 0.72, "0 to 1.5 eV": 0.61}, "shares_at_the_fermi_level_percent": {"Co 3d": 44, "Ni 3d": 44, "Ge 4p": 6, "Ge 4s": 1, "the rest": 5}, "states_at_the_fermi_level_per_eV_per_atom_of_its_element": {"Ni 3d": 0.63, "Co 3d": 1.28, "Ge 4s": 0.041, "Ge 4p": 0.18}}, "structure": {"cell": {"a": 3.525, "c": 14.462}, "sites": [["Ni", "4c", 0, 0.5, 0], ["Ni", "4e", 0, 0, 0.1243], ["Co", "4d", 0, 0.5, 0.25], ["Ge", "4e", 0, 0, 0.3788]], "relaxed_in": "r²SCAN", "starting_structure": "a calculated one from the Alexandria database"}, "ground_state": {"method": "r²SCAN", "program": "our DFT code", "energy_above_hull_meV_per_atom": 75, "magnetic_order": "ferromagnetic", "kind_of_order_is_decided_in_this_method": false}, "notes_on_the_results": {"notes": ["Within 1.5 eV of the Fermi level the density of states, per eV and atom and averaged over about 0.1 eV, is highest (2.64) at −1.30 eV. Within 1.5 eV of the Fermi level it is lowest (0.36) at +1.25 eV.", "The remaining notes are on the crystal's structure and ground state.", "Another structure of this formula, one from Alexandria in space group P4/mmm, lies 6 meV per atom below the crystal.", "The magnetic order is undecided, since the lowest states are too close to rank with confidence."]}, "run_times": {"this_property": ["Our DFT code, r²SCAN single point with density of states (8 atoms, 10×10×10 k-mesh, 19×19×19 k-mesh for the density of states, spin-polarised): 83 s on 16 vCPUs (Intel Xeon)."]}}